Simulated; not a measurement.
{"formula": "Ti2TaP", "space_group": "Cmcm", "property": "relaxed structure and formation energy", "method": {"name": "r²SCAN", "program": "dft", "known_error": "On compounds other than oxides and halides in our tests, it missed measured formation enthalpies by 0.06 eV per atom and volumes by 1.6% on average. Its competing phases and elements may have used any of our builds. Put on one zero, their energies agreed within 0.13 meV per atom in nine of ten, but about one magnetic run in fifty ended in another state."}, "notes": ["A learned potential took the relaxation's first steps, and DFT finished it. No distortion of lower symmetry was looked for, except any that an order of spins or orbitals brings, so the crystal may be unstable against one.", "The values with spin–orbit coupling rest on a further run, with no atom moved. All the others leave it out.", "The hull is built from a list of measured and predicted phases of these elements, in the same method. Most of those were relaxed by a learned potential and then loosely by DFT, which in a few left the potential's cell as it was.", "In our tests the cohesive energies of 22 transition metals missed by 0.4 eV per atom on average, and a compound carries its elements' errors in proportion.", "The states at the Fermi level are averaged over about 0.1 eV.", "The formation energy is relative to ω-Ti (lower in r²SCAN than its usual form), bcc Ta and black P (measured enthalpies usually start from red P or else from white P, which lies higher).", "Our list of phases has no other structure of this formula, so none was compared."], "values": {"formation_energy_eV_per_atom": -0.85, "energy_above_hull_meV_per_atom": 26, "cohesive_energy_eV_per_atom": 6.03, "band_gap_eV": 0.0, "states_at_fermi_level_per_eV_per_atom": 0.64, "unenhanced_sommerfeld_coefficient_mJ_per_K2_per_mol_of_atoms": 1.5, "density_g_per_cm3": 8.27, "volume_Å3_per_atom": 15.43, "magnetic_order": "none", "formation_energy_with_spin_orbit_eV_per_atom": -0.849, "band_gap_with_spin_orbit_eV": 0.0, "states_at_fermi_level_with_spin_orbit_per_eV_per_atom": 0.62, "dimensions_of_bonding": 3, "is_polar": false, "nearest_neighbours_Å": {"Ti–P": 2.48, "Ta–P": 2.62}, "neighbours": {"Ti": "3 P (2 at 2.48 and 1 at 2.57 Å), 6 Ti (3 at 2.72 to 2.78 and 3 at 3.15 to 3.41 Å) and 5 Ta (2 at 2.95, 2 at 2.96 and 1 at 3.28 Å)", "Ta": "3 P (2 at 2.62 and 1 at 2.71 Å), 10 Ti (4 at 2.95, 4 at 2.96 and 2 at 3.28 Å) and 2 Ta at 3.41 Å", "P": "6 Ti (4 at 2.48 and 2 at 2.57 Å) and 3 Ta (2 at 2.62 and 1 at 2.71 Å)"}, "lowest_mixture_of_other_formulas": [{"formula": "Ti2P", "space_group": "Pnma", "share_of_atoms": 0.75, "formation_energy_eV_per_atom": -1.165, "structure_is_from": "OQMD"}, {"formula": "Ta", "space_group": "P-42_1m", "share_of_atoms": 0.25, "formation_energy_eV_per_atom": -0.01, "lies_below_the_elements_reference": true, "structure_is_from": "the Materials Project"}], "energy_above_that_mixture_meV_per_atom": 26}, "structure": {"cell": {"a": 3.407, "b": 9.403, "c": 7.709}, "sites": [["Ti", "8f", 0, 0.1396, 0.0458], ["Ta", "4c", 0, 0.4462, 0.25], ["P", "4c", 0, 0.7343, 0.25]], "relaxed_in": "r²SCAN", "before_relaxation": {"source": "a calculated one from the Alexandria database", "space_group": "Cmcm", "cell": {"a": 3.413, "b": 9.42, "c": 7.741}, "sites": [["Ti", "8f", 0, 0.1398, 0.0458], ["Ta", "4c", 0, 0.4467, 0.25], ["P", "4c", 0, 0.7347, 0.25]]}}, "notes_on_the_results": {"notes": ["Through its 3 P, Ti shares edges with 3 Ti and 1 Ta, and corners with 9 Ti (Ti–P–Ti 87 to 138°) and 7 Ta. Through its 3 P, Ta shares edges with 2 Ti, and corners with 14 Ti and 6 Ta (Ta–P–Ta 81 to 139°).", "No lower state came from starting with parallel or opposed spins."]}, "run_times": {"relaxation_and_ground_state": ["The learned potential PET-MAD, first guess at the structure, which DFT may not use (8 atoms): 11 s on 4 vCPUs (AMD EPYC).", "r²SCAN single point, 11 runs: from 8 s (8 atoms, 288 k-points, light settings) to 25 s (16 atoms, 120 k-points, spin-polarised, light settings) on 4 vCPUs (AMD EPYC), summing to 2.9 min.", "r²SCAN single point (16 atoms, 144 k-points, spin-polarised, light settings): 15 s on 16 vCPUs (AMD EPYC).", "r²SCAN relaxation (8 atoms, 288 k-points, 7 steps): 12 s on 16 vCPUs (AMD EPYC).", "r²SCAN single point with band energies (8 atoms, 432 k-points, bands at 318 k-points): 9 s on 16 vCPUs (AMD EPYC).", "r²SCAN single point with density of states (8 atoms, 162 k-points, 1,296-point k-mesh for the density of states): 16 s on 4 vCPUs (AMD EPYC).", "r²SCAN+SOC single point with density of states (8 atoms, 162 k-points, 1,296-point k-mesh for the density of states): 22 s on 16 vCPUs (AMD EPYC).", "Together these used 29 vCPU-minutes."]}}